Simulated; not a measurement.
{"fragment": "O", "formula": "O", "covered_by": "O*, 10 in the cell, or 9.7 a nm²", "face": "Ir(111)", "about": "Part of a network of reactions for the thermal atomic layer deposition of Ir on itself. The slab was cut from the crystal at rev-vdW-DF2's lattice (a = 3.859 Å), and is 11.1 Å thick, with its lowest 67% of atoms held. In rev-vdW-DF2's tests of this slab with Cl, CO and an adatom, a finer k-mesh than the energies' moved an energy of adsorption by up to 0.02 eV (1.0%), a wider cell (where the site was the same) by 0.05 eV (2.3%), and more held layers by 0.06 eV (2.9%), where the percentages are of those energies' mean size.", "method": "Plane-wave PAW DFT in our DFT code. rev-vdW-DF2 made the structures and vibrations, from starts that learned potentials proposed, and r²SCAN+rVV10, optB88-vdW and RPBE are single points on those structures. optB88-vdW is close kin to rev-vdW-DF2, so their agreement shows little. RPBE has no dispersion, so it binds large fragments too weakly, to the slab and to each other. A star marks what is adsorbed. Energies are electronic, with no zero-point energy unless they say so. PET-MAD ran with D3 dispersion. The slab is Ir96, with its lowest 64 atoms held, in a cell of 1.03 nm² by 25 Å, with a dipole correction. Its k-mesh is 2×2 shifted for structures and 3×3 shifted for energies, which are extrapolated from a Gaussian smearing of 0.2 eV. Each energy had a search for lower electronic states. rev-vdW-DF2's also tested for a magnet, and the other methods have spin only where it found one. In a bond or a structure the slab's atoms are marked (s) and the layer's (l), and z is from the slab's highest atom under the layer alone. Atoms count as bonded within 1.22 times the sum of their covalent radii plus 0.1 Å, and hollows of different stacking aren't told apart. Wavenumbers are with the slab held still, so by the reduced mass the stretch of a bond to one of its atoms is too low, by up to about half where that atom is much the lighter. The layer is held still too, so the stretch of a heavy atom's bond to one of its light atoms can be several times too low. The layer's copies are spectators, and whatever the equation names is added to them. Every structure has that same count, which stay whole on the slab but are arranged anew, and its energy is taken against the layer alone, as its own search arranged it, which needn't be the lowest way. What is added can squeeze the spectators into the rest of a small cell, which can cost more than on a wide face at this coverage. Only a metal atom that is added, bare or in a complex, may bond to spectators, and not if one of its ligands is their like. Any other bond to one counts as another species, and so as another step. Whether such a layer would form, or last at a process's temperature, isn't tested here.", "the_layer_alone_in_rev-vdW-DF2": {"copies_by_their_bonds": {"O to 3 Ir": 10}}, "known_errors": ["Against 9 binding energies of H, O and small molecules on Ru, Rh and Ir, derived from measurements, the mean absolute error was 0.33 eV (29% of the mean size) in rev-vdW-DF2, 0.49 (43%) in r²SCAN+rVV10, 0.33 (29%) in optB88-vdW and 0.29 (25%) in RPBE. In rev-vdW-DF2, all of them were too strong. RPBE's error is mostly that of NH₃ and two alkanes, which it binds too weakly or not at all. In rev-vdW-DF2, 7 differences between them of over 0.2 eV (0.61 on average) were 25% off, and 100% had the right sign. So rev-vdW-DF2 missed our pass mark (0.2 eV and 25%, with differences under 50% off and 85% right in sign). Trends between faces are barely tested. No measured case had a halogen, a precursor or a large ligand, or was on Mo or a compound.", "That check is of clean faces. Among spectators only two values were checked, water's binding among O on Ru and CO's barrier to burning among O on Rh (with 0.44 of a layer, against the measured 0.5), and the mean absolute error was 0.18 eV (20% of the mean size) in rev-vdW-DF2, 0.33 (37%) in r²SCAN+rVV10, 0.18 (21%) in optB88-vdW and 0.27 (30%) in RPBE. These are too few for a pass.", "A lower arrangement may exist. A fragment that is no step's reactant has seldom had such a start.", "Of 161 random states and tops on covered faces, a search twice as long from another seed found one lower by over 0.1 eV for 29 (18%), by 1.12 eV at most, and only a higher one for 25. It found one for 1 of the 2 that had none.", "In 14 random cases with no spin in the narrower cells, VASP's r²SCAN+rVV10 gave the saddles' heights over their two ends within 0.008 eV of this program's on average (1.0% of their mean size), and 0.04 eV at worst."], "search": "The learned potential PET-MAD relaxed 56 starts, and then 32 changes to the lowest. Another learned potential relaxed the lowest again. DFT relaxed 6 of the proposed structures.", "reaction": "H2O(g) → O* + H2(g)", "its_energy_eV": {"covered": {"rev-vdW-DF2": 1.6, "r²SCAN+rVV10": 1.52, "optB88-vdW": 1.6, "RPBE": 2.12, "range": "0.60 eV, 35% of their mean size (0.08 eV without RPBE)", "signs": "agree"}, "clean": {"rev-vdW-DF2": 0.44, "r²SCAN+rVV10": 0.42, "optB88-vdW": 0.4, "RPBE": 0.85}}, "rise_from_the_clean_face_eV": {"rev-vdW-DF2": 1.16, "r²SCAN+rVV10": 1.09, "optB88-vdW": 1.2, "RPBE": 1.27, "range": "0.18 eV, 15% of their mean size (0.11 eV without RPBE)", "signs": "agree"}, "in_rev-vdW-DF2": {"bonded": "O to 3 Ir", "bonded_on_the_clean_face": "O to 3 Ir", "bonds_to_the_slab_Å": {"O1–Ir(s)": [2.02, 2.03, 2.04]}, "bader_charge_e": -0.72, "work_function_eV": {"the_layer_alone": 6.36, "with_it": 6.37}, "wavenumbers_cm-1": "384 459 510", "to_the_nearest_spectators_Å": ["O1–O(l) 2.72", "O1–O(l) 2.72", "O1–O(l) 2.74"], "structure_Å": "O1 0.00 0.00 1.24; Ir(s) 1.35 0.79 -0.05; Ir(s) 0.03 -1.59 -0.03; Ir(s) -1.36 0.83 -0.03; O(l) -2.72 0.00 1.22; O(l) -1.36 -2.35 1.24; O(l) 1.35 2.39 1.20"}, "run_times": ["a search for a fragment's layers with the learned potential PET-MAD (114 atoms): 1,346 s on 16 vCPUs (AMD EPYC).", "anneals by molecular dynamics, and relaxations with a learned potential, and not DFT (106 atoms): 139 s on one shared H100.", "relaxations with a learned potential, and not DFT, 2 runs (106 to 107 atoms): 1 to 2 s each on one shared H100.", "rev-vdW-DF2 relaxation of a slab in our DFT code, 11 runs (106 to 107 atoms): 68 to 144 s each on 16 vCPUs (AMD EPYC, Intel Xeon).", "rev-vdW-DF2 single point on a slab in our DFT code, with a search for lower electronic states, 4 runs (106 to 107 atoms): 42 to 432 s each on 16 vCPUs (AMD EPYC).", "a search for a fragment's poses with the learned potential PET-MAD (97 atoms): 48 s on 16 vCPUs (AMD EPYC).", "a search for a fragment's poses among spectators with the learned potential PET-MAD (107 atoms): 183 s on 16 vCPUs (AMD EPYC).", "r²SCAN+rVV10 single point on a slab in our DFT code, with a search for lower electronic states, 2 runs (106 to 107 atoms): 199 to 212 s each on 16 vCPUs (AMD EPYC).", "optB88-vdW single point on a slab in our DFT code, with a search for lower electronic states, 2 runs (106 to 107 atoms): 56 to 71 s each on 16 vCPUs (AMD EPYC).", "RPBE single point on a slab in our DFT code, with a search for lower electronic states, 2 runs (106 to 107 atoms): 52 to 54 s each on 16 vCPUs (AMD EPYC).", "rev-vdW-DF2 force constants of an adsorbate by finite differences in our DFT code (107 atoms): 133 s on 16 vCPUs (AMD EPYC)."]}